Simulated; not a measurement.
{"formula": "MoRh2Ir", "space_group": "Cmcm", "property": "relaxed structure and formation energy", "method": {"name": "r²SCAN", "program": "dft", "known_error": "On alloys and other crystals with few anions or none in our tests, it missed measured formation enthalpies by 0.05 eV per atom and volumes by 1.5% on average. Its competing phases and elements may have used any of our builds. Put on one zero, their energies agreed within 0.13 meV per atom in nine of ten, but about one magnetic run in fifty ended in another state."}, "notes": ["A learned potential took the relaxation's first steps, and DFT finished it. No distortion of lower symmetry was looked for, except any that an order of spins or orbitals brings, so the crystal may be unstable against one.", "The values with spin–orbit coupling rest on a further run, with no atom moved. All the others leave it out.", "The hull is built from a list of measured and predicted phases of these elements, in the same method. Most of those were relaxed by a learned potential and then loosely by DFT, which in a few left the potential's cell as it was.", "In our tests the cohesive energies of 22 transition metals missed by 0.4 eV per atom on average, and a compound carries its elements' errors in proportion.", "The states at the Fermi level are averaged over about 0.1 eV.", "The formation energy is relative to bcc Mo, fcc Rh and fcc Ir."], "structure": {"cell": {"a": 5.461, "b": 9.5, "c": 4.357}, "sites": [["Mo", "4c", 0, 0.1686, 0.25], ["Rh", "8g", 0.2494, 0.9181, 0.25], ["Ir", "4c", 0, 0.6668, 0.25]], "relaxed_in": "r²SCAN", "before_relaxation": {"source": "a calculated one from the Open Quantum Materials Database", "space_group": "Cmcm", "cell": {"a": 5.501, "b": 9.568, "c": 4.388}, "sites": [["Mo", "4c", 0, 0.1684, 0.25], ["Rh", "8g", 0.2496, 0.918, 0.25], ["Ir", "4c", 0, 0.667, 0.25]]}}, "values": {"formation_energy_eV_per_atom": -0.301, "energy_above_hull_meV_per_atom": 3, "cohesive_energy_eV_per_atom": 6.21, "band_gap_eV": 0.0, "states_at_fermi_level_per_eV_per_atom": 0.73, "unenhanced_sommerfeld_coefficient_mJ_per_K2_per_mol_of_atoms": 1.73, "density_g_per_cm3": 14.52, "volume_Å3_per_atom": 14.13, "magnetic_order": "none", "formation_energy_with_spin_orbit_eV_per_atom": -0.301, "band_gap_with_spin_orbit_eV": 0.0, "states_at_fermi_level_with_spin_orbit_per_eV_per_atom": 0.74, "dimensions_of_bonding": 3, "is_polar": false, "nearest_neighbours_Å": {"Mo–Ir": 2.68, "Rh–Rh": 2.68}, "neighbours": {"Mo": "4 Ir (2 at 2.68 and 2 at 2.73 Å) and 8 Rh (4 at 2.70 and 4 at 2.74 Å) [anticuboctahedron]", "Rh": "4 Rh (2 at 2.68, 1 at 2.72 and 1 at 2.74 Å), 4 Ir (2 at 2.70, 1 at 2.73 and 1 at 2.75 Å) and 4 Mo (2 at 2.70 and 2 at 2.74 Å) [anticuboctahedron]", "Ir": "4 Mo (2 at 2.68 and 2 at 2.73 Å) and 8 Rh (4 at 2.70, 2 at 2.73 and 2 at 2.75 Å) [anticuboctahedron]"}, "shortest_distances_of_other_pairs_Å": {"Mo–Mo": 3.82, "Ir–Ir": 3.83}, "lowest_mixture_of_other_formulas": [{"formula": "Mo2Rh3Ir3", "space_group": "Amm2", "share_of_atoms": 0.5, "formation_energy_eV_per_atom": -0.323, "structure_is_from": "OQMD"}, {"formula": "Mo2Rh5Ir", "space_group": "Amm2", "share_of_atoms": 0.5, "formation_energy_eV_per_atom": -0.284, "structure_is_from": "OQMD"}], "energy_above_that_mixture_meV_per_atom": 3}, "notes_on_the_results": {"notes": ["Another structure of this formula, one from OQMD in space group Ama2, lies 4 meV per atom below the crystal, which counts as a tie, and has nearly the same volume.", "No lower state came from starting with parallel or opposed spins."]}, "run_times": {"relaxation_and_ground_state": ["The learned potential PET-MAD, first guess at the structure, which DFT may not use (8 atoms): 13 s on 4 vCPUs (AMD EPYC).", "r²SCAN single point, 9 runs (8 atoms): from 9 s (300 k-points, light settings) to 41 s (864 k-points) on 4 vCPUs (Intel Xeon), summing to 3.8 min.", "r²SCAN single point, 2 runs (16 atoms, 150 k-points, spin-polarised, light settings): 14 to 19 s each on 16 vCPUs (Intel Xeon).", "r²SCAN relaxation (8 atoms, 320 k-points, 5 steps): 8 s on 16 vCPUs (AMD EPYC).", "r²SCAN single point with band energies (8 atoms, 441 k-points, bands at 317 k-points): 10 s on 16 vCPUs (Intel Xeon).", "r²SCAN single point with density of states (8 atoms, 189 k-points, 1,512-point k-mesh for the density of states): 25 s on 4 vCPUs (Intel Xeon).", "r²SCAN+SOC single point with density of states (8 atoms, 189 k-points, 1,512-point k-mesh for the density of states): 35 s on 16 vCPUs (Intel Xeon).", "Together these used 41 vCPU-minutes."]}}